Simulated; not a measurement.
{"material": "amorphous Ti₀.₈Nb₀.₂O₂.₁ on GaN", "family": "amorphous insulators on GaN and silicon carbide", "design": {"channel": "GaN", "host": "Ti", "guest": "Nb", "share": 0.2, "nitrogen": 0}, "what": "one cell of amorphous Ti₀.₈Nb₀.₂O₂.₁", "formula": "Nb6Ti24O63", "method": "Quenched from the melt with the learned potential PET-MAD, which also gave the vibrations, and relaxed with its cell in r²SCAN (our DFT code). The gap with vibrations is from one snapshot, so its difference from the gap at rest is noisy. A gap is at Γ. It passes over one filled level for every 20 anions, and up to as many empty ones that are spread over fewer than ten atoms. The optical permittivity is from r²SCAN in VASP.", "check_against_measurements": {"summary": "Barriers for holes were compared with 18 photoemission values from three groups, mostly of simple oxides on GaN. A change of insulator within one group's values was 0.63 eV off, against 1.03 eV for predicting no change, but among the metal oxides alone it was hardly better than predicting no change. Barriers for electrons failed the same check (1.6 eV off, no better than no change), and oxynitrides, the interface's own dipole and the other properties are unchecked.", "properties": {"barrier for holes": {"bar": "missed, with an error in a change of 0.63 eV, where 0.5 was allowed and predicting no change gives 1.03", "least_change_taken_as_resolved": "0.65 eV"}}, "failed": {"barrier for electrons": "an error in a change of 1.63 eV, against a bar of 0.50 and 1.60 for predicting no change"}}, "known_limit": "Against 12 measured cases on GaN and SiC, ten of this method's conduction edges were within about 0.8 eV, as often high as low. MgO's was about 3 eV too low, and that of an oxide of Al and Ti 1.5 eV too high. So a change in the barrier for electrons between insulators was no better than predicting none.", "caveats": ["By our own rule, a cell is partly crystallised if its cations' strongest Bragg peak is over half a perfect crystal's. Glassy ones have 0.15 to 0.4 of it, and some lie between.", "The hybrid's gaps of these glasses can miss those of real films by about 2 eV either way. Silica's is 9.9 eV against a measured 8.9 (Afanas'ev and Stesmans, 2000), and MgO's barriers on GaN are 2.3 eV for holes and 0.1 for electrons, against a measured 1.2 and 2.8 (Supardan and colleagues, 2019)."], "quench_ps": 14.7, "partly_crystallised": false, "density_g_cm3": 3.535, "optical_permittivity_zz": 4.765, "gap_ev": {"r2scan": 3.379, "hse06": 4.542, "dielectric_dependent_pbe0": 4.925, "dielectric_dependent_pbe0_with_vibrations": 4.554}, "cations": {"Nb": {"anions_around": 5.667, "median_bond_angstrom": 1.965}, "Ti": {"anions_around": 5.375, "median_bond_angstrom": 1.917}}, "largest_force_left_ev_angstrom": 0.035, "structure_from_learned_potential": {"lattice_angstrom": [[10.813, 0.0, 0.0], [0.0, 10.813, 0.0], [0.0, 0.0, 10.813]], "sites_fractional": [["Ti", 0.4874, 0.5723, 0.7854], ["O", 0.8383, 0.5928, 0.0541], ["Ti", 0.3464, 0.8973, 0.1759], ["Ti", 0.2357, 0.076, 0.9625], ["O", 0.9485, 0.2704, 0.2272], ["Nb", 0.2075, 0.625, 0.7222], ["Ti", 0.1256, 0.2092, 0.2263], ["Ti", 0.9869, 0.9477, 0.1222], ["O", 0.1582, 0.5875, 0.5613], ["Nb", 0.827, 0.0389, 0.6765], ["O", 0.9633, 0.7726, 0.2066], ["O", 0.1022, 0.1978, 0.4074], ["Ti", 0.9388, 0.8028, 0.8303], ["O", 0.2407, 0.2798, 0.619], ["O", 0.9871, 0.8661, 0.9734], ["O", 0.0604, 0.8588, 0.4319], ["O", 0.4911, 0.4495, 0.2562], ["Ti", 0.649, 0.8328, 0.7884], ["O", 0.7217, 0.8879, 0.6379], ["O", 0.2516, 0.9489, 0.8456], ["Ti", 0.1185, 0.7838, 0.2967], ["O", 0.4904, 0.9676, 0.7216], ["Nb", 0.8978, 0.3863, 0.3685], ["O", 0.8995, 0.0865, 0.0504], ["O", 0.4468, 0.1418, 0.5319], ["O", 0.1588, 0.8902, 0.1668], ["O", 0.6789, 0.397, 0.9735], ["O", 0.1731, 0.4748, 0.802], ["Ti", 0.4928, 0.4809, 0.4173], ["Ti", 0.6654, 0.8907, 0.2845], ["O", 0.691, 0.0463, 0.3508], ["Nb", 0.5369, 0.3094, 0.9363], ["O", 0.9834, 0.0407, 0.2801], ["Ti", 0.2722, 0.1758, 0.4726], ["O", 0.6084, 0.1579, 0.8703], ["O", 0.5114, 0.2079, 0.3008], ["Ti", 0.5265, 0.1271, 0.6841], ["Ti", 0.7827, 0.5007, 0.6526], ["O", 0.3419, 0.689, 0.8349], ["Ti", 0.0502, 0.0301, 0.4473], ["O", 0.4477, 0.2693, 0.0732], ["O", 0.8593, 0.4953, 0.8021], ["O", 0.3714, 0.7517, 0.0961], ["O", 0.7688, 0.7757, 0.3727], ["O", 0.5514, 0.7228, 0.7028], ["O", 0.1705, 0.6254, 0.2964], ["O", 0.4604, 0.2712, 0.7537], ["O", 0.1179, 0.102, 0.0823], ["O", 0.7025, 0.1793, 0.0987], ["O", 0.6183, 0.5904, 0.4758], ["Ti", 0.6031, 0.1992, 0.4322], ["Nb", 0.2929, 0.3476, 0.7631], ["O", 0.7625, 0.257, 0.3534], ["O", 0.8518, 0.3951, 0.5374], ["Ti", 0.2078, 0.5155, 0.4154], ["O", 0.2522, 0.2231, 0.8808], ["O", 0.6324, 0.4938, 0.7429], ["O", 0.8533, 0.1676, 0.795], ["O", 0.6689, 0.731, 0.1648], ["O", 0.8146, 0.6546, 0.6051], ["O", 0.777, 0.7289, 0.8466], ["O", 0.0619, 0.43, 0.3915], ["Ti", 0.5332, 0.7527, 0.0529], ["O", 0.5257, 0.8558, 0.9169], ["O", 0.9169, 0.08, 0.5372], ["O", 0.3088, 0.7943, 0.6294], ["O", 0.546, 0.8334, 0.4444], ["O", 0.2072, 0.0355, 0.5251], ["O", 0.5751, 0.3532, 0.4928], ["O", 0.9575, 0.9255, 0.7211], ["O", 0.3538, 0.0257, 0.0622], ["O", 0.3255, 0.3832, 0.405], ["Ti", 0.3868, 0.3066, 0.2321], ["Ti", 0.749, 0.5484, 0.9202], ["O", 0.3746, 0.6195, 0.438], ["O", 0.8346, 0.5284, 0.2987], ["O", 0.2165, 0.334, 0.1757], ["Ti", 0.6885, 0.7346, 0.5159], ["O", 0.4227, 0.4413, 0.8932], ["Ti", 0.7714, 0.1149, 0.9353], ["Ti", 0.8247, 0.6707, 0.204], ["O", 0.7929, 0.9441, 0.1791], ["Nb", 0.8075, 0.1317, 0.222], ["O", 0.29, 0.1536, 0.2962], ["O", 0.5187, 0.903, 0.1924], ["O", 0.5793, 0.6233, 0.9486], ["O", 0.3015, 0.8467, 0.3434], ["Ti", 0.3885, 0.7825, 0.473], ["O", 0.7557, 0.9668, 0.8592], ["O", 0.3715, 0.5104, 0.6757], ["O", 0.0693, 0.7049, 0.785], ["Ti", 0.3723, 0.8559, 0.7824], ["O", 0.6762, 0.1337, 0.609]]}, "structure_after_r2scan": {"lattice_angstrom": [[10.721, -0.192, -0.104], [-0.192, 10.982, -0.349], [-0.104, -0.349, 10.844]], "sites_fractional": [["Ti", 0.4618, 0.5816, 0.7999], ["O", 0.8334, 0.6065, 0.0251], ["Ti", 0.3468, 0.9007, 0.1661], ["Ti", 0.2363, 0.0664, 0.959], ["O", 0.9548, 0.2603, 0.2236], ["Nb", 0.1726, 0.5882, 0.7354], ["Ti", 0.1319, 0.204, 0.2288], ["Ti", 0.9917, 0.9385, 0.1193], ["O", 0.1507, 0.5773, 0.565], ["Nb", 0.8372, 0.0392, 0.6833], ["O", 0.9653, 0.7706, 0.1959], ["O", 0.1154, 0.1937, 0.4076], ["Ti", 0.9244, 0.7952, 0.8193], ["O", 0.2446, 0.2612, 0.6245], ["O", 0.9789, 0.861, 0.9668], ["O", 0.066, 0.8603, 0.4221], ["O", 0.503, 0.4484, 0.2725], ["Ti", 0.6349, 0.8501, 0.8026], ["O", 0.7137, 0.8894, 0.6405], ["O", 0.2399, 0.9445, 0.8347], ["Ti", 0.1226, 0.7788, 0.2914], ["O", 0.4899, 0.9744, 0.7451], ["Nb", 0.9024, 0.3932, 0.352], ["O", 0.9, 0.075, 0.0535], ["O", 0.4628, 0.1459, 0.538], ["O", 0.1607, 0.888, 0.1651], ["O", 0.6695, 0.4127, 0.9644], ["O", 0.1438, 0.4409, 0.8086], ["Ti", 0.4984, 0.4751, 0.4329], ["Ti", 0.6716, 0.8906, 0.2927], ["O", 0.6933, 0.0507, 0.3566], ["Nb", 0.5319, 0.3127, 0.9377], ["O", 0.9853, 0.0383, 0.2795], ["Ti", 0.288, 0.1738, 0.4705], ["O", 0.6198, 0.1705, 0.8707], ["O", 0.5222, 0.2188, 0.3191], ["Ti", 0.5363, 0.1261, 0.6958], ["Ti", 0.7435, 0.5125, 0.6111], ["O", 0.3009, 0.6934, 0.8153], ["Ti", 0.0572, 0.0314, 0.443], ["O", 0.4576, 0.2699, 0.0812], ["O", 0.8208, 0.492, 0.7684], ["O", 0.368, 0.7618, 0.0756], ["O", 0.7849, 0.7936, 0.3825], ["O", 0.5088, 0.7437, 0.7349], ["O", 0.1675, 0.6226, 0.309], ["O", 0.4606, 0.2671, 0.7592], ["O", 0.1217, 0.0917, 0.0842], ["O", 0.7126, 0.183, 0.1045], ["O", 0.6229, 0.5971, 0.4972], ["Ti", 0.6179, 0.204, 0.4456], ["Nb", 0.2846, 0.3357, 0.7739], ["O", 0.778, 0.2548, 0.3607], ["O", 0.8582, 0.4313, 0.5146], ["Ti", 0.2127, 0.5136, 0.4191], ["O", 0.2575, 0.2127, 0.8887], ["O", 0.6015, 0.5245, 0.7352], ["O", 0.8753, 0.1666, 0.806], ["O", 0.6678, 0.7237, 0.1787], ["O", 0.8176, 0.6648, 0.6068], ["O", 0.7572, 0.7351, 0.8363], ["O", 0.0728, 0.4172, 0.381], ["Ti", 0.5393, 0.7598, 0.0632], ["O", 0.5703, 0.8739, 0.9573], ["O", 0.9315, 0.0739, 0.5462], ["O", 0.3097, 0.824, 0.597], ["O", 0.5548, 0.8269, 0.4401], ["O", 0.2221, 0.0335, 0.5095], ["O", 0.607, 0.3677, 0.5132], ["O", 0.9542, 0.9151, 0.718], ["O", 0.3592, 0.0219, 0.0547], ["O", 0.3352, 0.3799, 0.418], ["Ti", 0.394, 0.3025, 0.2369], ["Ti", 0.7294, 0.556, 0.889], ["O", 0.3797, 0.6114, 0.4449], ["O", 0.8474, 0.525, 0.2688], ["O", 0.2264, 0.3298, 0.1838], ["Ti", 0.7077, 0.7535, 0.5185], ["O", 0.4106, 0.4367, 0.901], ["Ti", 0.783, 0.124, 0.9425], ["Ti", 0.8275, 0.6634, 0.1811], ["O", 0.7891, 0.9404, 0.1801], ["Nb", 0.8124, 0.1248, 0.2245], ["O", 0.3005, 0.1519, 0.2895], ["O", 0.5184, 0.8995, 0.2046], ["O", 0.5592, 0.6279, 0.9509], ["O", 0.3072, 0.8341, 0.3283], ["Ti", 0.3942, 0.7781, 0.4558], ["O", 0.7583, 0.9795, 0.8536], ["O", 0.3434, 0.4941, 0.6922], ["O", 0.0374, 0.6783, 0.7857], ["Ti", 0.355, 0.8526, 0.7531], ["O", 0.6888, 0.1331, 0.6206]]}, "run_times": ["r²SCAN and HSE06 on the channel's crystal in our DFT code (4 atoms): 11 s on 16 vCPUs (Intel Xeon).", "melt, quench and vibrations of the glass with PET-MAD, 6 runs (93 atoms): 1,350 to 1,424 s each on 4 vCPUs (AMD EPYC).", "r²SCAN relaxation of the glass in our DFT code, 6 runs (93 atoms): 85 to 488 s each on 16 vCPUs (AMD EPYC, Intel Xeon).", "levels of the glass in our DFT code, once with HSE06 and twice with dielectric-dependent PBE0, 6 runs (93 atoms): 209 to 400 s each on 16 vCPUs (AMD EPYC, Intel Xeon).", "melt and quench of the insulator on the channel with PET-MAD, 10 runs (270 atoms): 705 to 1,493 s each on 16 vCPUs (AMD EPYC, Intel Xeon).", "r²SCAN relaxation of the stack in our DFT code, 10 runs (360 atoms): 375 to 621 s each on 16 vCPUs (AMD EPYC, Intel Xeon)."]}